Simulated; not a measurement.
{"formula": "Ba2CaCuSb2F14", "space_group": "C2/c", "property": "Bader charges", "method": {"name": "r²SCAN+U (U = 3 eV on Cu), with Bader's analysis of the density", "program": "our DFT code", "known_error": "In our tests on over 100 crystals, our DFT code's and VASP's mean charges of an element differed by 0.01 e in the median, and by about 0.3 e at most, in perchlorates, where our DFT code's match a calculation with all the electrons."}, "notes": ["A Bader charge is not an oxidation state: in a salt it's usually smaller, and in an alloy it also counts how the atoms share the space.", "Our own script averages the atoms' charges, and gives any maximum of the density on a bond between two like atoms of a non-metal or metalloid to those atoms.", "The values leave out spin–orbit coupling.", "The remaining notes are on the crystal's structure and ground state.", "In our tests on five chlorides and bromides, the gap in r²SCAN with a U was up to 1.5 eV too narrow. We have tested no fluoride, whose gap may be several eV too narrow.", "r²SCAN+U can choose the wrong magnetic order, or give one to a crystal that really has none."], "caution": "The crystal's structure or ground state is in some doubt; see the notes after the results.", "structure": {"cell": {"a": 14.21, "b": 5.315, "c": 16.442, "beta": 92.94}, "sites": [["Ba", "8f", 0.1721, 0.4232, 0.1199], ["Ca", "4e", 0, 0.9539, 0.25], ["Cu", "4a", 0, 0, 0], ["Sb", "8f", 0.1217, 0.4607, 0.3748], ["F", "8f", 0.0096, 0.3878, 0.6678], ["F", "8f", 0.0244, 0.1036, 0.113], ["F", "8f", 0.0718, 0.2909, 0.5194], ["F", "8f", 0.1189, 0.2452, 0.2615], ["F", "8f", 0.1531, 0.2335, 0.9554], ["F", "8f", 0.1549, 0.2663, 0.7954], ["F", "8f", 0.2294, 0.0781, 0.626]], "relaxed_in": "r²SCAN+U (U = 3 eV on Cu)", "starting_structure": "a calculated one from the Materials Project"}, "values": {"mean_charges_e": {"Ba": 1.76, "Ca": 1.71, "Cu": 1.4, "Sb": 2.24, "F": -0.79}, "mean_basin_volumes_Å3": {"Ba": 24.6, "Ca": 11.7, "Cu": 10.2, "Sb": 16.5, "F": 14.6}}, "ground_state": {"method": "r²SCAN+U", "program": "our DFT code", "energy_above_hull_meV_per_atom": 68, "magnetic_order": "ferromagnetic", "kind_of_order_is_decided_in_this_method": false}, "notes_on_the_results": {"notes": ["The remaining notes are on the crystal's structure and ground state.", "The crystal's relaxation moved far from the starting structure.", "The magnetic order is undecided, since the lowest states are too close to rank with confidence."]}, "run_times": {"this_property": ["Our DFT code, r²SCAN+U single point with Bader charges (40 atoms, 80 k-points, spin-polarised): 2.5 min on 16 vCPUs (AMD EPYC)."]}}